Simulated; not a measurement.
{"formula": "C12H12Cl3NO2", "space_group": "P-1", "property": "band gap", "method": {"name": "HSE06, without phonons or spin–orbit coupling, but for the values that name the coupling", "program": "dft", "known_error": ""}, "notes": ["HSE06's band edges were sought on its k-mesh, at points where the ground state's bands lie at or near their edges, and where its own levels pointed to a narrower gap. So a place that symmetry doesn't fix is usually taken from those bands, and is only rough.", "Coordinates of k are in the reciprocal axes of the conventional cell."], "structure": {"cell": {"a": 6.79, "b": 9.192, "c": 10.514, "alpha": 71.54, "beta": 84.14, "gamma": 83.84}, "sites": [["C", "2i", 0.0279, 0.4507, 0.2861], ["C", "2i", 0.0371, 0.7744, 0.5038], ["C", "2i", 0.0607, 0.4349, 0.8386], ["C", "2i", 0.1224, 0.659, 0.6281], ["C", "2i", 0.2196, 0.101, 0.9716], ["C", "2i", 0.2711, 0.937, 0.0153], ["C", "2i", 0.2739, 0.1963, 0.8449], ["C", "2i", 0.3041, 0.5641, 0.5903], ["C", "2i", 0.371, 0.8682, 0.9121], ["C", "2i", 0.3683, 0.1213, 0.7416], ["C", "2i", 0.3888, 0.4496, 0.7144], ["C", "2i", 0.4195, 0.9536, 0.7851], ["H", "2i", -0.0165, 0.7155, 0.4401], ["H", "2i", 0.0469, 0.6464, 0.1079], ["H", "2i", 0.0812, 0.5149, 0.3459], ["H", "2i", 0.0875, 0.1525, 0.4698], ["H", "2i", 0.0994, 0.4969, 0.9051], ["H", "2i", 0.1504, 0.8486, 0.4436], ["H", "2i", 0.1579, 0.3876, 0.2521], ["H", "2i", 0.1704, 0.7227, 0.6907], ["H", "2i", 0.2629, 0.5021, 0.5247], ["H", "2i", 0.4188, 0.6394, 0.5351], ["H", "2i", 0.4364, 0.5133, 0.7768], ["H", "2i", 0.5172, 0.3786, 0.6916], ["O", "2i", 0.2443, 0.8552, 0.1323], ["O", "2i", 0.3857, 0.1953, 0.6234], ["N", "2i", 0.2387, 0.3505, 0.7988], ["Cl", "2i", 0.1141, 0.1708, 0.0996], ["Cl", "2i", 0.4162, 0.6734, 0.9659], ["Cl", "2i", 0.474, 0.1212, 0.3367]], "relaxed_in": "r²SCAN+rVV10", "starting_structure": "a measured one from the Crystallography Open Database"}, "values": {"band_gap_eV": 1.75, "gap_type": "indirect", "valence_top_at": "zone-boundary point k = (0.5, 0, 0.5)", "conduction_bottom_at": "zone-boundary point k = (0, 0.5, 0)", "least_direct_gap_eV": 1.79, "least_direct_gap_at": "near k = (0.15, −0.22, 0.4)", "band_gap_with_spin_orbit_eV": 1.75}, "ground_state": {"method": "r²SCAN+rVV10", "program": "dft", "energy_above_hull_meV_per_atom": 303, "band_gap_eV": 1.05, "magnetic_order": "none"}, "notes_on_the_results": {"notes": ["Spin–orbit coupling doesn't change the gap in r²SCAN on this structure, and so is taken not to change HSE06's.", "The remaining notes are on the crystal's structure and ground state.", "Its volume ends 5% smaller than in the measured structure from which it began. The calculation leaves out thermal and zero-point expansion."]}, "run_times": {"this_property": ["HSE06 single point with band energies (60 atoms, 18 k-points, bands at 7 k-points): 53 s on 32 vCPUs (AMD EPYC).", "r²SCAN single point, 2 runs (60 atoms): 12 s (18 k-points) and 13 s (60 k-points) on 16 vCPUs.", "r²SCAN single point with band energies, 3 runs (60 atoms, 18 k-points): from 22 s (bands at 15 k-points) to 28 s (bands at 45 k-points) on 16 vCPUs, summing to 75 s.", "r²SCAN+SOC single point with band energies (60 atoms, 18 k-points, with a search for the band edges over many further k-points): 4.2 min on 16 vCPUs (Intel Xeon).", "Together these used 2.0 vCPU-hours.", "Of these, the runs added for a study of the band edges with spin–orbit coupling (methods run: r²SCAN, r²SCAN+SOC) used 94 vCPU-minutes.", "A calculation may also rest on runs that weren't added for it."]}}